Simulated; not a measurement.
{"formula": "Ba2YPt4Sn3", "space_group": "P-4m2", "property": "orbital make-up of the electronic states", "method": {"name": "r²SCAN, with Löwdin's projections of the states", "program": "our DFT code", "known_error": "In our tests on 61 crystals, our DFT code and VASP agreed within 0.05 eV on a centre and 1 point on a share nine times in ten, but another choice of orbitals often changes a share by 10 to 60% of itself, and typically moves a centre by 0.1 eV, or by 0.3 for an early metal's d and 0.7 for a metal's p."}, "notes": ["Our DFT code projects the states on free atoms' orbitals, made orthogonal by Löwdin's method, and our own script averages over energy, so counts and shares are approximate.", "A shell's centre is the mean energy of the middle 80% of its filled states, over all its element's atoms, and its marks are the means around their 10% and 90% points. Its count includes its share of the bonds, so a formally empty shell has one too.", "Energies are from the Fermi level, and states are counted down to −12 eV, or −17 for Ba 5p, Y 4d, Sn 5s and Sn 5p. A shell may have gaps between its marks, so its centre is a mean and needn't be a level. Weight in a distant band can pull a mark far out, and the centre too.", "Densities of states are of both spins, and are converged to about 5%, except beside narrow peaks and in dips. Those at the Fermi level are averaged over about 0.1 eV, so beside a steep edge they take in its tail.", "The rest of the states lies in shells that aren't named, such as most elements' outer s, or in no orbital, as between the atoms. Most metals' empty p shells aren't projected on, so their neighbours' counts and shares take in part of that weight.", "The empty d shell of Ba is projected on for the shares, and not for the counts.", "The d shells of Ba and Y are wide enough to take in part of the neighbours' states, so their weight in the filled states and at the Fermi level can be too high.", "These states are calculated without spin–orbit coupling, which would split Ba 5p, Pt 5d and Sn 5p."], "values": {"filled_shells": {"Ba 5p": {"electrons_per_atom": 6.0, "centre_eV": -13.54, "lower_mark_eV": -13.7, "upper_mark_eV": -12.9}, "Y 4d": {"electrons_per_atom": 2.1, "centre_eV": -2.77, "lower_mark_eV": -6.1, "upper_mark_eV": -0.3}, "Pt 5d": {"electrons_per_atom": 9.2, "centre_eV": -3.25, "lower_mark_eV": -4.4, "upper_mark_eV": -1.9}, "Sn 5s": {"electrons_per_atom": 1.5, "centre_eV": -7.68, "lower_mark_eV": -9.0, "upper_mark_eV": -2.2}, "Sn 5p": {"electrons_per_atom": 3.0, "centre_eV": -3.02, "lower_mark_eV": -5.4, "upper_mark_eV": -0.4}}, "states_at_the_fermi_level_per_eV_per_atom": 0.47, "mean_states_per_eV_per_atom_in_ranges_from_the_fermi_level": {"−1.5 to 0 eV": 0.51, "−0.3 to 0 eV": 0.56, "0 to 0.3 eV": 0.5, "0 to 1.5 eV": 0.53}, "shares_at_the_fermi_level_percent": {"Sn 5p": 33, "Ba 5d": 21, "Pt 5d": 19, "Y 4d": 11, "Sn 5s": 3, "the rest": 13}, "states_at_the_fermi_level_per_eV_per_atom_of_its_element": {"Ba 5d": 0.49, "Y 4d": 0.52, "Pt 5d": 0.23, "Sn 5s": 0.041, "Sn 5p": 0.53}}, "structure": {"cell": {"a": 4.741, "c": 11.102}, "sites": [["Ba", "2g", 0, 0.5, 0.2663], ["Y", "1a", 0, 0, 0], ["Pt", "1c", 0.5, 0.5, 0.5], ["Pt", "1d", 0, 0, 0.5], ["Pt", "2g", 0, 0.5, 0.8604], ["Sn", "1b", 0.5, 0.5, 0], ["Sn", "2g", 0, 0.5, 0.6168]], "relaxed_in": "r²SCAN", "starting_structure": "a calculated one from the Alexandria database"}, "ground_state": {"method": "r²SCAN", "program": "our DFT code", "energy_above_hull_meV_per_atom": 76, "magnetic_order": "none"}, "notes_on_the_results": {"notes": ["Within 1.5 eV of the Fermi level the density of states, per eV and atom and averaged over about 0.1 eV, is highest (0.75) at −0.30 eV. It stays above half of that from −1.13 to +1.43 eV. Within 1.5 eV of the Fermi level it is lowest (0.22) at −1.45 eV."]}, "run_times": {"this_property": ["Our DFT code, r²SCAN single point with density of states, 2 runs (10 atoms, 256 k-points, 1,176-point k-mesh for the density of states): 41 to 50 s each on 16 vCPUs (AMD EPYC).", "Of these, the runs added for the analysis of the shells (methods run: r²SCAN) used 11 vCPU-minutes.", "Of these, the runs added for the analysis of the Fermi level (methods run: r²SCAN) used 13 vCPU-minutes.", "A calculation may also rest on runs that weren't added for it."]}}